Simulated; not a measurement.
{"formula": "Cr3IrN", "space_group": "Pm-3m", "property": "magnetic moments under pressure", "method": {"name": "r²SCAN, from cells of slightly less and more volume with the shape and atoms relaxed, at 0 K", "program": "dft", "known_error": "In our tests of r²SCAN on three strongly magnetic metals, the net moment's fall with pressure was within 12% of the measured one in two of them, but three times too small in YFe₂, and in 29 crystals whose d ln m/d ln V was 1 or more, another meta-GGA found no magnetic order in half, and typically differed by a factor of two in the rest."}, "notes": ["r²SCAN can give V, Cr or Mn moments that are too large, or that the real metal lacks, and may then make it far too soft. In one test, on ten metals in which a third or more of the atoms were of those elements and had at least 1 μB, three bulk moduli were 24 to 43% below the measured ones, and the rest within 18%.", "The values leave out spin–orbit coupling.", "The remaining notes are on the crystal's structure and ground state.", "r²SCAN can give a metal moments that are too large, or that the real one lacks, and can choose the wrong order.", "r²SCAN puts the magnetic metals Cr, Fe and Co too low in energy beside many of their compounds, so this crystal's energy above the hull may be too high."], "caution": "The crystal's structure or ground state is in some doubt; see the notes after the results.", "structure": {"cell": {"a": 3.881}, "sites": [["Cr", "3c", 0, 0.5, 0.5], ["Ir", "1a", 0, 0, 0], ["N", "1b", 0.5, 0.5, 0.5]], "relaxed_in": "r²SCAN", "starting_structure": "a calculated one from the Materials Project"}, "values": {"log_moment_slope_with_log_volume": 1.81, "hydrostatic_bulk_modulus_GPa": 197}, "ground_state": {"method": "r²SCAN", "program": "dft", "energy_above_hull_meV_per_atom": 94, "magnetic_order": "ferrimagnetic"}, "notes_on_the_results": {"notes": ["With 2% less and more volume (steps of 0.02 in ln V), and the shape and atoms relaxed, in the same magnetic order, the pressure changes by +4.11 and −3.79 GPa, which is a bulk modulus of 197 GPa.", "The integral of the spin density's size, which is 1.51 μB per atom, changes by −3.74% when squeezed and by +3.51% when stretched, so d ln m/d ln V is 1.81. The net moment changes by −0.091 and +0.077 μB per formula unit.", "The remaining notes are on the crystal's structure and ground state.", "A non-collinear magnetic order, of which none was calculated, is likely to be lower.", "In its magnetic order, a distortion strains the crystal by up to 0.2%, which is averaged out in the structure that is given."]}, "run_times": {"this_property": ["r²SCAN relaxation in a fixed cell, 5 runs (5 atoms, 1,458 k-points, spin-polarised, 1 step): 6 to 10 s each on 16 vCPUs (AMD EPYC), summing to 38 s."]}}